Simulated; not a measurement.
{"series": "AlH(CH3)Br* → AlH(CH3)* + Br*, on the clean faces of conductors", "what_changes": "the face", "about": "These values are gathered from the members' own records, and the series may have further members that aren't given here. A pair of members is compared in the methods that have both. The methods disagree on it if two put it in opposite orders, each by more than any stated margin, and it's otherwise too close to tell if one is within that margin. Signs are counted likewise. A percentage is null where the mean size is within the margin. Agreement between methods doesn't show that they're right.", "quantities": [{"quantity": "the reaction's energy, in eV", "methods_and_checks": ["Plane-wave PAW DFT. rev-vdW-DF2 made the structures and vibrations, from starts that learned potentials proposed, and r²SCAN+rVV10, optB88-vdW and RPBE are single points on those structures. optB88-vdW is close kin to rev-vdW-DF2, so their agreement shows little, and RPBE has no dispersion, so it binds large fragments too weakly. A star marks what is adsorbed. Each fragment is alone in its cell on a clean face, where a film that grows is crowded and rough. Energies are electronic, with no zero-point energy unless they say so. Against 9 binding energies of H, O and small molecules on Ru, Rh and Ir, derived from measurements, the mean absolute error was 0.33 eV (29% of the mean size) in rev-vdW-DF2, 0.49 (43%) in r²SCAN+rVV10, 0.33 (29%) in optB88-vdW and 0.29 (25%) in RPBE. In rev-vdW-DF2, all of them were too strong. RPBE's error is mostly that of NH₃ and two alkanes, which it binds too weakly or not at all. In rev-vdW-DF2, 7 differences between them of over 0.2 eV (0.61 on average) were 25% off, and 100% had the right sign. So rev-vdW-DF2 missed our pass mark (0.2 eV and 25%, with differences under 50% off and 85% right in sign). Trends between faces are barely tested. No measured case had a halogen, a precursor or a large ligand, or was on Mo or a compound. In all 26 whole reactions that were checked against tabulated enthalpies (of metal halides, carbonyls and RuO₄), all four methods put the way from the gaseous precursor to the film too far uphill, by a mean 1.6 to 1.9 eV a molecule (47% to 57% of the mean size). Their spread doesn't show this error, and how it's shared among the steps is unknown."], "members": [{"member": "Al₃Sc(111)", "rev-vdW-DF2": -0.38, "r²SCAN+rVV10": -0.34, "optB88-vdW": -0.37, "RPBE": -0.34}, {"member": "Al₃Ta(110)", "rev-vdW-DF2": 0.39, "r²SCAN+rVV10": 0.44, "optB88-vdW": 0.4, "RPBE": 0.29}, {"member": "Al₃Ti(110)", "rev-vdW-DF2": 0.15, "r²SCAN+rVV10": 0.16, "optB88-vdW": 0.16, "RPBE": 0.08}, {"member": "γ-TiAl(110)", "rev-vdW-DF2": 0.11, "r²SCAN+rVV10": 0.14, "optB88-vdW": 0.13, "RPBE": 0.09}], "agreement": {"margin": 0.05, "all methods but RPBE": {"on_each_member's_sign": {"agree": 4, "disagree": 0}, "on_each_pair's_order": {"agree": 5, "disagree": 0, "too_close_to_tell": 1}}, "all methods": {"on_each_member's_sign": {"agree": 4, "disagree": 0}, "on_each_pair's_order": {"agree": 5, "disagree": 0, "too_close_to_tell": 1}}, "r²SCAN+rVV10 against rev-vdW-DF2": {"on_each_member's_sign": {"agree": 4, "disagree": 0}, "on_each_pair's_order": {"agree": 5, "disagree": 0, "too_close_to_tell": 1}, "mean_difference": 0.0325, "mean_absolute_difference_as_percent_of_the_mean_size": 12.6, "mean_absolute_difference_in_changes_between_members_as_percent_of_their_mean_size": 5.5}, "optB88-vdW against rev-vdW-DF2": {"on_each_member's_sign": {"agree": 4, "disagree": 0}, "on_each_pair's_order": {"agree": 5, "disagree": 0, "too_close_to_tell": 1}, "mean_difference": 0.0125, "mean_absolute_difference_as_percent_of_the_mean_size": 4.9, "mean_absolute_difference_in_changes_between_members_as_percent_of_their_mean_size": 1.3}, "RPBE against rev-vdW-DF2": {"on_each_member's_sign": {"agree": 4, "disagree": 0}, "on_each_pair's_order": {"agree": 5, "disagree": 0, "too_close_to_tell": 1}, "mean_difference": -0.0375, "mean_absolute_difference_as_percent_of_the_mean_size": 22.3, "mean_absolute_difference_in_changes_between_members_as_percent_of_their_mean_size": 20.0}}}, {"quantity": "the barrier, as the rise from the reactants to the highest of them, the top and the products, in eV", "methods_and_checks": ["Plane-wave PAW DFT. rev-vdW-DF2 made the structures and vibrations, from starts that learned potentials proposed, and r²SCAN+rVV10, optB88-vdW and RPBE are single points on those structures. optB88-vdW is close kin to rev-vdW-DF2, so their agreement shows little, and RPBE has no dispersion, so it binds large fragments too weakly. A star marks what is adsorbed. Each fragment is alone in its cell on a clean face, where a film that grows is crowded and rough. Energies are electronic, with no zero-point energy unless they say so. Against 15 barriers of small molecules on Ru, Rh, Ir and NiAl, derived from measurements (three are those of functionals that match molecular beams, one of them RPBE), the mean absolute error was 0.41 eV (46% of the mean size) in rev-vdW-DF2, 0.50 (55%) in r²SCAN+rVV10, 0.35 (39%) in optB88-vdW and 0.16 (18%) in RPBE. On average rev-vdW-DF2 put the 7 from the gas 0.56 eV (77%) too low, the 5 splittings on the surface 0.29 eV (31%) too low and the 3 recombinations 0.28 eV (22%) too high. In rev-vdW-DF2, 29 differences between them of over 0.2 eV (0.87 on average) were 58% off, and 86% had the right sign. So rev-vdW-DF2 missed our pass mark (0.2 eV and 25%, with differences under 50% off and 85% right in sign). RPBE met it. Trends between faces are barely tested. No measured case had a halogen, a precursor or a large ligand, or was on Mo or a silicide. In all 26 whole reactions that were checked against tabulated enthalpies (of metal halides, carbonyls and RuO₄), all four methods put the way from the gaseous precursor to the film too far uphill, by a mean 1.6 to 1.9 eV a molecule (47% to 57% of the mean size). Their spread doesn't show this error, and how it's shared among the steps is unknown."]}]}